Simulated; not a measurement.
{"formula": "Y3Zn2Ga7", "space_group": "Cmmm", "property": "optical response and colour of a metal", "method": {"name": "r²SCAN", "program": "dft", "known_error": "In our tests on 21 metals, its reflectance near 633 nm missed the measured one by 4 percentage points in the median, but by 19 to 28 in copper, TiN and AuAl₂, and in an earlier test by 38 in VN."}, "notes": ["The spectrum is that of independent particles, without local fields or spin–orbit coupling. The free electrons' damping isn't calculated, but taken as 0.1 eV. The transitions between bands are smeared by 0.1 eV, and their lifetimes, which would smooth peaks and dips, are left out.", "A reflectance is a flat surface's at normal incidence, and the colour is that of its mirror reflection in daylight. They and ε are means over polarisations. The film is free-standing and has that mean ε, and the sunlight is AM1.5G. The sphere is far smaller than the wavelength, and a value for a range is a mean over photon energy.", "The lowest plasmon is taken as the first energy at which ε₁ rises through zero with an ε₂ under 2, or under 5 if that zero is sharp. The strongest peak of energy loss can lie far higher. Over 8 eV ε₁ often grazes zero, so the plasmon can be many eV wide, and another zero could have counted. Its energy hasn't been tested against measurement."], "values": {"unscreened_plasma_energy_of_free_electrons_eV": 4.85, "least_unscreened_plasma_energy_over_polarisations_eV": 3.49, "polarisation_of_plasmon_and_onset": "along a", "lowest_plasmon_eV": 13.99, "interband_onset_eV": null, "reflectance_percent": {"450 nm": 58, "550 nm": 59, "633 nm": 58, "650 nm": 58}, "permittivity_at_633_nm": {"ε1": -0.86, "ε2": 26}, "interband_ε2": {"0.5 eV": 82, "0.75 eV": 47, "1 eV": 29, "1.25 eV": 23, "1.5 eV": 26, "2 eV": 26, "3 eV": 17, "5 eV": 7.1}, "plasmonic_quality_−ε1/ε2_at_633_nm": 0.03, "colour_CIELAB": {"L*": 81, "a*": 0, "b*": 1, "C*": 1}, "sunlight_absorbed_by_an_opaque_piece_percent": 37, "daylight_through_a_10_nm_film_percent": 18, "width_of_hyperbolic_range_eV": 0.0, "absorption_of_a_small_sphere_in_water_um2_per_um3": {"400 to 700 nm": 12, "700 to 1350 nm": 5.3}, "mean_interband_ε2_from_800_to_2500_nm": 37}, "structure": {"cell": {"a": 4.165, "b": 26.578, "c": 4.153}, "sites": [["Y", "2a", 0, 0, 0], ["Y", "4j", 0, 0.3156, 0.5], ["Zn", "4i", 0, 0.1365, 0], ["Ga", "2c", 0.5, 0, 0.5], ["Ga", "4i", 0, 0.2267, 0], ["Ga", "4i", 0, 0.4162, 0], ["Ga", "4j", 0, 0.0832, 0.5]], "relaxed_in": "r²SCAN", "starting_structure": "a calculated one from the Alexandria database"}, "ground_state": {"method": "r²SCAN", "program": "dft", "energy_above_hull_meV_per_atom": 63, "magnetic_order": "none"}, "notes_on_the_results": {"notes": ["The free electrons' plasma energy is 4.85 eV (5.5 along a, 3.5 along b and 5.2 along c). The plasmon is given for light polarised along a, where the crystal conducts best. That polarisation's ε₁ first rises through zero at 1.41 eV, but with an ε₂ of 22 that is too damped to count as a plasmon. The lowest zero that is sharp, or has little loss, is the plasmon at 13.99 eV.", "For light polarised along a, the ε₂ of the transitions between bands is already over 1 at 0.3 eV, the lowest energy that is looked at, so no onset is given. A clear window, in which it stays under 1 just above the plasmon, is looked for only where the plasmon lies under 5 eV.", "At 633 nm, by axis, ε is 1.1 + 26i along a, −1.5 + 22i along b and −2.1 + 30i along c. Depending on the polarisation, it reflects 57% along a, 57% along b and 61% along c, a contrast of 4 points.", "The absorption of a small sphere of it in water has no strong, clear peak between 0.5 and 5 eV, but rises to 71 μm² per μm³ by 5 eV. The sphere's plasmon needs ε₁ near −3.5 and a small ε₂.", "From 1.24 eV to 2.00 eV, ε₁ is negative for one polarisation and positive for another. But to count as hyperbolic it has to be larger in size than ε₂ in both, and no such range is 0.05 eV wide. Within that stretch it comes nearest at 1.44 eV, where ε is 0.33 + 22i along a, −6.8 + 31i along b and 5.5 + 25i along c."]}, "run_times": {"this_property": ["r²SCAN single point with independent-particle optics (12 atoms, 256 k-points, 128-point k-mesh for the optics, 158 bands, k·p interpolation between the k-points): 85 s on 4 vCPUs (AMD EPYC)."]}}